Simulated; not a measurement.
{"formula": "CdS", "space_group": "Pmmn", "property": "electric field gradients and quadrupole couplings", "method": {"name": "r²SCAN+rVV10", "program": "dft", "known_error": "In our tests on 74 crystals, 83 quadrupole couplings of various elements lay typically 10% from the measured ones, and within 25% four times in five, though small ones can be far off."}, "notes": ["The gradients are for atoms at rest. Vzz is the tensor's principal value of largest size. A coupling is the size of eQVzz/h, for the isotope's tabulated quadrupole moment Q (Stone, IAEA, INDC(NDS)-0833, 2021). A site's number counts its element's sites in the structure's order.", "The remaining notes are on the crystal's structure and ground state.", "The gap in r²SCAN+rVV10 is typically 20 to 30% too narrow, by our tests."], "caution": "Some of these results are doubtful; see the notes after them.", "structure": {"origin_choice": 2, "cell": {"a": 4.163, "b": 12.899, "c": 6.083}, "sites": [["Cd", "2a", 0.25, 0.25, 0.0881], ["Cd", "4e", 0.25, 0.6044, 0.4188], ["S", "2b", 0.25, 0.75, 0.1473], ["S", "4e", 0.25, 0.0945, 0.3406]], "relaxed_in": "r²SCAN+rVV10", "starting_structure": "a calculated one from the Alexandria database"}, "values": {"sites": {"Cd1": {"Vzz_1e21_V_per_m2": 0.53, "asymmetry": 0.46}, "Cd2": {"Vzz_1e21_V_per_m2": 8.22, "asymmetry": 0.32}, "S1": {"Vzz_1e21_V_per_m2": 1.01, "asymmetry": 0.49, "Vzz_axis": "along c", "isotope": "33S", "quadrupole_coupling_size_MHz": 1.7, "highest_NQR_line_MHz": 0.882}, "S2": {"Vzz_1e21_V_per_m2": -3.28, "asymmetry": 0.8, "Vzz_axis": "at 84° to its shortest bond (to Cd)", "isotope": "33S", "quadrupole_coupling_size_MHz": 5.51, "highest_NQR_line_MHz": 3.04}}}, "ground_state": {"method": "r²SCAN+rVV10", "program": "dft", "energy_above_hull_meV_per_atom": 101, "magnetic_order": "none"}, "notes_on_the_results": {"notes": ["By Löwdin's projections, S1's p orbital along the axis of Vzz holds 1.72 electrons, and the two across it 1.75 each on average; S2's p orbital along the axis of Vzz holds 1.80 electrons, and the two across it 1.73 each on average. These counts move charge from anions to cations, so they compare only between sites with like neighbours, and to about 0.03 electron. In our tests an imbalance of under 0.2 electron followed the gradient poorly.", "Where the asymmetry is near 1, Vzz's sign and axis say little.", "The remaining notes are on the crystal's structure and ground state.", "The crystal lies 101 meV per atom above another structure of this formula, a measured one (COD 1011054) in space group P6_3mc."]}, "run_times": {"this_property": ["r²SCAN+rVV10 single point with electric field gradients (12 atoms, 150 k-points): 32 s on 4 vCPUs (Intel Xeon).", "r²SCAN+rVV10 single point (12 atoms, 150 k-points): 47 s on 4 vCPUs (Intel Xeon).", "Together these used 5.3 vCPU-minutes."]}}